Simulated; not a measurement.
{"formula": "Hf2NiAu3", "space_group": "P4mm", "property": "Mössbauer parameters", "of": {"nucleus": "197Au"}, "method": {"name": "r²SCAN", "program": "dft", "known_error": "Those of linear gold(I) were 11 to 38% too small, and those of square-planar gold(III) up to 1.9 mm/s off, most of all where the measured one is near zero."}, "notes": ["Spin–orbit coupling is left out, which can move the gradients at and beside Hf and Au. In our tests it moved some heavy elements' by next to nothing, and Bi's in Bi₂Se₃ by over half.", "The line was fitted to shifts from −1.47 to +2.45 mm/s, so one outside that range may be further off."], "values": {"sites": {"Au1": {"isomer_shift_mm_per_s": null, "quadrupole_splitting_mm_per_s": -2.14, "Vzz_1e21_V_per_m2": -20.2, "asymmetry": 0, "Vzz_axis": "along c (along its bonds to Hf and Ni)"}, "Au2": {"isomer_shift_mm_per_s": null, "quadrupole_splitting_mm_per_s": -0.11, "Vzz_1e21_V_per_m2": -1.05, "asymmetry": 0, "Vzz_axis": "along c (along its bonds to Au and Hf)"}, "Au3": {"isomer_shift_mm_per_s": null, "quadrupole_splitting_mm_per_s": -0.92, "Vzz_1e21_V_per_m2": -8.69, "asymmetry": 0, "Vzz_axis": "along c (along its bonds to Au and Hf)"}}}, "structure": {"cell": {"a": 3.473, "c": 8.591}, "sites": [["Hf", "1a", 0, 0, 0], ["Hf", "1b", 0.5, 0.5, 0.4794], ["Ni", "1a", 0, 0, 0.3263], ["Au", "1a", 0, 0, 0.649], ["Au", "1b", 0.5, 0.5, 0.1672], ["Au", "1b", 0.5, 0.5, 0.8272]], "relaxed_in": "r²SCAN", "starting_structure": "a calculated one from the Open Quantum Materials Database"}, "ground_state": {"method": "r²SCAN", "program": "dft", "energy_above_hull_meV_per_atom": 0, "magnetic_order": "none"}, "notes_on_the_results": {"notes": ["The parameters are for atoms at rest. Velocities are for the γ ray of 77.3 keV. The splitting has the sign of eQVzz, for the ground level's tabulated quadrupole moment Q of +547 mb (Stone, IAEA, INDC(NDS)-0833, 2021). A site's number counts its element's sites in the structure's order.", "At Au1 the isomer shift comes out as +4.32 mm/s.", "At Au2 the isomer shift comes out as +5.15 mm/s.", "At Au3 the isomer shift comes out as +4.17 mm/s.", "By Löwdin's projections in the DFT code, Au1's d orbitals hold 9.55 electrons, and dxy + dx²−y² − (dxz + dyz)/2 − dz² is +0.03, with z along the axis of Vzz; Au2's d orbitals hold 9.49 electrons, and dxy + dx²−y² − (dxz + dyz)/2 − dz² is +0.06, with z along the axis of Vzz; Au3's d orbitals hold 9.54 electrons, and dxy + dx²−y² − (dxz + dyz)/2 − dz² is +0.03, with z along the axis of Vzz. These counts move charge from anions to cations, so they compare only between sites with like neighbours, and to about 0.03 electron. A positive imbalance makes Vzz more positive, but uneven p orbitals, which aren't counted, often outweigh it.", "The isomer shift is against a source in Pt, from the density at the nucleus by a straight line that is fitted to the measured shifts of 12 sites. It misses those by nearly a fifth of their range, so the shift isn't given as a value."]}, "run_times": {"this_property": ["r²SCAN single point with electric field gradients (6 atoms, 3,888 k-points): 90 s on 4 vCPUs (Intel Xeon).", "r²SCAN single point with electric field gradients on a coarser k-mesh as a check (6 atoms, 1,690 k-points): 31 s on 4 vCPUs (Intel Xeon).", "r²SCAN single point (6 atoms, 784 k-points): 36 s on 4 vCPUs (AMD EPYC).", "Together these used 10 vCPU-minutes."]}}